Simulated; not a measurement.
{"step": "Si2H6* → 2 SiH3*", "covered_by": "Br*, 7 in the cell, or 6.3 a nm²", "face": "Mo(321)", "about": "Part of a network of reactions for the thermal atomic layer deposition of Mo on itself. The slab was cut from the crystal at rev-vdW-DF2's lattice (a = 3.149 Å), and is 8.2 Å thick, with its lowest 45% of atoms held. It has narrow (110) terraces, between close-packed steps. In rev-vdW-DF2's tests of this slab with Cl, CO and an adatom, a finer k-mesh than the energies' moved an energy of adsorption by up to 0.02 eV (0.9%), a wider cell (where the site was the same) by 0.010 eV (0.5%), and more held layers by 0.007 eV (0.4%), where the percentages are of those energies' mean size.", "method": "Plane-wave PAW DFT in our DFT code. rev-vdW-DF2 made the structures and vibrations, from starts that learned potentials proposed, and r²SCAN+rVV10, optB88-vdW and RPBE are single points on those structures. optB88-vdW is close kin to rev-vdW-DF2, so their agreement shows little. RPBE has no dispersion, so it binds large fragments too weakly, to the slab and to each other. A star marks what is adsorbed. Energies are electronic, with no zero-point energy unless they say so. PET-MAD ran with D3 dispersion. The slab is Mo66, with its lowest 30 atoms held, in a cell of 1.11 nm² by 27.5 Å, with a dipole correction. Its k-mesh is 2×2 shifted for structures and 3×3 for energies, which are extrapolated from a Gaussian smearing of 0.2 eV. Each energy had a search for lower electronic states. rev-vdW-DF2's also tested for a magnet, and the other methods have spin only where it found one. In a bond or a structure the slab's atoms are marked (s) and the layer's (l), and z is from the slab's highest atom under the layer alone. Atoms count as bonded within 1.22 times the sum of their covalent radii plus 0.1 Å, and hollows of different stacking aren't told apart. Wavenumbers are with the slab held still, so by the reduced mass the stretch of a bond to one of its atoms is too low, by up to about half where that atom is much the lighter. The layer is held still too, so the stretch of a heavy atom's bond to one of its light atoms can be several times too low. The layer's copies are spectators, and whatever the equation names is added to them. Every structure has that same count, which stay whole on the slab but are arranged anew, and its energy is taken against the layer alone, as its own search arranged it, which needn't be the lowest way. What is added can squeeze the spectators into the rest of a small cell, which can cost more than on a wide face at this coverage. Only a metal atom that is added, bare or in a complex, may bond to spectators, and not if one of its ligands is their like. Any other bond to one counts as another species, and so as another step. Whether such a layer would form, or last at a process's temperature, isn't tested here. Each reactant and product is at its lowest found, in a cell of its own with the whole layer. But Si2H6* was sought by landing the free molecule, so a lower form may lie behind a barrier. A path may pass through such a form, and the values still count from the given one.", "the_layer_alone_in_rev-vdW-DF2": {"copies_by_their_bonds": {"Br to 3 Mo": 4, "Br to 2 Mo": 3}}, "search": "The learned potential PET-MAD began 36 scans and 80 guesses with the bonds half made, and refined the lowest. Another search began from a low pose of Si2H6* that DFT had relaxed. DFT tried only the lowest few paths, and a lower one may exist. Moves between sites, of the spectators too, are taken to be faster than the step.", "known_errors": ["Against 15 barriers of small molecules on Ru, Rh, Ir and NiAl, derived from measurements (three are those of functionals that match molecular beams, one of them RPBE), the mean absolute error was 0.41 eV (46% of the mean size) in rev-vdW-DF2, 0.50 (55%) in r²SCAN+rVV10, 0.35 (39%) in optB88-vdW and 0.16 (18%) in RPBE. On average rev-vdW-DF2 put the 7 from the gas 0.56 eV (77%) too low, the 5 splittings on the surface 0.29 eV (31%) too low and the 3 recombinations 0.28 eV (22%) too high. In rev-vdW-DF2, 29 differences between them of over 0.2 eV (0.87 on average) were 58% off, and 86% had the right sign. So rev-vdW-DF2 missed our pass mark (0.2 eV and 25%, with differences under 50% off and 85% right in sign). RPBE met it. Trends between faces are barely tested. No measured case had a halogen, a precursor or a large ligand, or was on Mo or a silicide.", "That check is of clean faces. Among spectators only two values were checked, water's binding among O on Ru and CO's barrier to burning among O on Rh (with 0.44 of a layer, against the measured 0.5), and the mean absolute error was 0.18 eV (20% of the mean size) in rev-vdW-DF2, 0.33 (37%) in r²SCAN+rVV10, 0.18 (21%) in optB88-vdW and 0.27 (30%) in RPBE. These are too few for a pass.", "A lower arrangement may exist. A fragment that is no step's reactant has seldom had such a start.", "Of 161 random states and tops on covered faces, a search twice as long from another seed found one lower by over 0.1 eV for 29 (18%), by 1.12 eV at most, and only a higher one for 25. It found one for 1 of the 2 that had none.", "In 14 random cases with no spin in the narrower cells, VASP's r²SCAN+rVV10 gave the saddles' heights over their two ends within 0.008 eV of this program's on average (1.0% of their mean size), and 0.04 eV at worst."], "outcome": "On the lowest proposed path DFT couldn't converge this step's saddle, so the barrier is only an estimate, which may be too high or too low. The top is no stationary point: DFT relaxed it with its reacting coordinates held where PET-MAD's path was highest, and with springs on any other bond within the adsorbate that was about to part. ", "reaction_energy_eV": {"covered": {"rev-vdW-DF2": -2.14, "r²SCAN+rVV10": -2.38, "optB88-vdW": -1.98, "RPBE": -1.95, "range": "0.43 eV, 20% of their mean size (0.40 eV without RPBE)", "signs": "agree"}, "clean": {"rev-vdW-DF2": -2.23, "r²SCAN+rVV10": -2.43, "optB88-vdW": -2.09, "RPBE": -2.03}}, "entrance": "PET-MAD pressed the molecule through the layer onto the slab and lifted it off in several ways, and DFT relaxed only the highest point of the lowest one or two, with the height of its centre held and springs that keep its bonds from stretching far, which can raise it. A point whose layer then moved by over 0.8 Å is passed over, so the easiest way in may be lower. It lay 4.7 Å from the slab, and at -0.18 eV against the free molecule in rev-vdW-DF2. So no clear barrier over the gas was seen, but the potential may hide one further in.", "in_rev-vdW-DF2": {"apart": {"Si2H6*": "Si to 4 Mo; H to 1 Mo (×2); Si to 1 Mo; H to 2 Mo", "SiH3*": "Si to 6 Mo; H to 1 Mo (×2)"}, "at_the_top": {"bonds_to_the_slab_Å": {"Si1–Mo(s)": [2.53, 2.6], "H3–Mo(s)": [1.85], "H4–Mo(s)": [1.84]}, "own_bonds_Å": {"Si1–H2": 1.5, "Si1–H3": 1.77, "Si1–H4": 1.74, "Si1–Si5": 2.67, "Si5–H6": 1.49, "Si5–H7": 1.49, "Si5–H8": 1.49}, "bader_charge_e": -0.48, "bader_charges_e": {"Si1": 1.13, "H2": -0.63, "H3": -0.47, "H4": -0.51, "Si5": 1.95, "H6": -0.65, "H7": -0.65, "H8": -0.65}, "work_function_eV": {"the_layer_alone": 4.72, "with_it": 4.74}, "wavenumbers_cm-1": "66 84 113 132 168 206 302 421 445 515 625 660 690 786 802 911 917 969 1441 1470 2115 2137 2158 2168", "to_the_nearest_spectators_Å": ["H3–Br(l) 2.73", "H7–Br(l) 3.30", "H3–Br(l) 3.50"]}}, "notes": ["In RPBE the reactant lies above the free molecule at this structure, so barriers and rates from that state mean little there."], "doubts": ["Some of these results are doubtful; see the notes after them."], "notes_on_the_results": {"doubts": ["In rev-vdW-DF2 3 of 7 starts of Si2H6* didn't stay as they were. The lowest of those became SiH3SiH2* + H*, 0.01 eV above the given state, which may be short-lived.", "On PET-MAD 30 of 56 starts of Si2H6* broke up, so it may split where it reaches the slab, as most of those starts put it in a ready hole in the layer. Its state is only the lowest that stayed whole.", "In rev-vdW-DF2 2 of 3 starts of Si2H6* on the clean face didn't stay as they were. The lowest of those became 2 SiH* + 4 H*, 3.87 eV below the given state, which may be short-lived.", "On PET-MAD 40 of 40 starts of Si2H6* on the clean face broke up, so it may split as it lands. Its state is only the lowest that stayed whole."]}, "run_times": ["a search for a fragment's layers with the learned potential PET-MAD (80 atoms): 1,200 s on 16 vCPUs (AMD EPYC).", "anneals by molecular dynamics, and relaxations with a learned potential, and not DFT (73 atoms): 96 s on one shared H100.", "relaxations with a learned potential, and not DFT (73 atoms): 1 s on one shared H100.", "rev-vdW-DF2 relaxation of a slab in our DFT code, 5 runs (73 atoms): 66 to 220 s each on 16 vCPUs (AMD EPYC, Intel Xeon).", "rev-vdW-DF2 single point on a slab in our DFT code, with a search for lower electronic states, 4 runs (73 to 81 atoms): 27 to 481 s each on 16 vCPUs (AMD EPYC, Intel Xeon).", "a search for a fragment's poses with the learned potential PET-MAD (74 atoms): 221 s on 16 vCPUs (AMD EPYC).", "a search for a fragment's poses among spectators with the learned potential PET-MAD (81 atoms): 518 s on 16 vCPUs (AMD EPYC).", "a search for a step's saddles with the learned potential PET-MAD, 2 runs (81 atoms): 2,293 to 2,446 s each on 16 vCPUs (Intel Xeon).", "rev-vdW-DF2 search for a saddle and its ends in our DFT code, with the learned potential PET-MAD choosing the steps, 2 runs (81 atoms): 3,786 to 4,239 s each on 16 vCPUs (AMD EPYC).", "r²SCAN+rVV10 single point on a slab in our DFT code, with a search for lower electronic states, 2 runs (73 to 81 atoms): 233 to 345 s each on 16 vCPUs (Intel Xeon).", "optB88-vdW single point on a slab in our DFT code, with a search for lower electronic states, 2 runs (73 to 81 atoms): 55 to 126 s each on 16 vCPUs (AMD EPYC, Intel Xeon).", "RPBE single point on a slab in our DFT code, with a search for lower electronic states, 2 runs (73 to 81 atoms): 44 to 73 s each on 16 vCPUs (AMD EPYC, Intel Xeon).", "rev-vdW-DF2 force constants of an adsorbate by finite differences in our DFT code, 2 runs (81 atoms): 359 to 539 s each on 16 vCPUs (AMD EPYC, Intel Xeon)."]}